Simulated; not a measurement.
{"material": "amorphous Si oxynitride with 73% N", "nominal_atomic_percent": {"N": 43.39, "O": 16.05, "Si": 40.56}, "how_its_cells_were_made": "The learned potential PET-MAD-S 1.6 cooled 6 melts of about 101 atoms (starting temperature 3900 to 4400 K) at 86 to 97 K/ps, with its pressure corrected to DFT's, to 45% of their starting temperature, and then to 300 K in a few ps. VASP, in r²SCAN+rVV10 without spin, then relaxed each glass's atoms and volume at 0 K. Springs kept the hot anions from pairing. So fast a quench leaves more disorder than a real glass has, and the composition may really crystallise or unmix.", "cells": 6, "density": {"method": "The volume that VASP's r²SCAN+rVV10 gave after the learned potential's quench.", "known_error": "It was 4% from the measured density (root mean square) in 45 oxide glasses and dense films.", "g_per_cm3": 2.89}, "thermal_conductivity": {"method": "Calculated by the harmonic theory of Allen and Feldman, in r²SCAN+rVV10 without spin, by our plane-wave PAW DFT code. That relaxed each cell's atoms again at its volume, to 0.003 eV/Å, and found its force constants by perturbation theory, at 500 eV and Γ. They were interpolated to 4×4×4 wavevectors, with the long-ranged forces of the Born charges. A mode's diffusivity sums its couplings to the others by the heat flux, and we gave that sum's delta function a Gaussian's standard deviation of 1.8 meV, which is four spacings of the lower half of the modes. The modes have Bose–Einstein statistics, and the structure is frozen at every temperature. Anharmonicity, the long free paths of sound waves, any electrons' heat and a film's interfaces are left out.", "known_error": "It usually reads low, and it failed its check on films. For about 55 bulk oxide glasses at room temperature, it gave a median 0.8 of the measured value, and 0.65 to 1.1 for eight in ten. About a quarter of those were measured as diffusivities, which we multiplied by our own heat capacities. For 19 oxide and nitride films the median was 0.8 too, but that range was 0.5 to 1.6, and it predicted the changes between one laboratory's films no better than assuming none. In–Zn and In–Ga–Zn oxides read 0.45 to 0.75, and no oxide of Hf or Zr could be checked. Other temperatures are nearly unchecked, and the cold values can be much lower still, as Si₃N₄'s was at 100 K.", "numerical_tests": "In tests on three to fourteen oxide cells each, other k-points, a higher cutoff or HSE06 moved the value at 300 K by under 2%. Twice the atoms moved Al₂O₃'s by 2%, and SiO₂'s by −1 ± 8%. VASP's force constants, with our own sum, agreed within 3% in two cells.", "cautions": ["Some of these results are doubtful; see the notes after them."], "at_300_k_w_per_m_k": 1.29, "its_standard_error_over_the_cells": 0.02, "by_cell_at_300_k_w_per_m_k": {"1": 1.25, "2": 1.34, "3": 1.32, "4": 1.34, "5": 1.19, "6": 1.28}, "thermal_diffusivity_at_300_k_mm2_per_s": 0.644, "by_temperature_w_per_m_k": {"100 K": 0.466, "150 K": 0.756, "200 K": 0.983, "250 K": 1.16, "300 K": 1.29, "400 K": 1.47, "500 K": 1.58, "600 K": 1.65}, "notes_on_the_results": {"cautions": ["In every cell, halving or doubling the Gaussian changes the value at 100 K by 11 to 19%."]}}, "minimum_thermal_conductivity": {"method": "Cahill and Pohl's formula, for comparison, with the speeds of sound from Voigt's averages of VASP's r²SCAN+rVV10 elastic constants. For those a learned potential proposed how the ions follow a strain.", "known_error": "For about 75 oxides and nitrides, the value at 300 K was a median 1.0 times the measured one, and 0.7 to 1.6 for eight in ten. Such cells' Young's moduli average about a fifth under the measured ones, so the speeds are probably a tenth low.", "longitudinal_and_transverse_speeds_km_per_s": [9.27, 5.24], "at_300_k_w_per_m_k": 1.5, "at_high_temperature_w_per_m_k": 2.2}, "thermodynamics": {"method": "Our harmonic sums over the same r²SCAN+rVV10 modes of our DFT code, at constant volume.", "known_error": "They weren't checked against measurements. They leave out anharmonicity, expansion, the glass transition and the configurational entropy.", "heat_capacity_j_per_g_k": {"100 K": 0.17, "150 K": 0.32, "200 K": 0.461, "250 K": 0.585, "300 K": 0.691, "400 K": 0.851, "500 K": 0.958, "600 K": 1.03}, "vibrational_entropy_at_300_k_j_per_k_and_mole_of_atoms": 10.4, "zero_point_energy_mev_per_atom": 110.0}, "vibrations": {"method": "Our sums over the same harmonic r²SCAN+rVV10 modes and Allen–Feldman diffusivities of our DFT code, with the cells pooled. A participation ratio is 1 where all atoms share a mode's energy equally.", "known_error": "They weren't checked against measurements. In four cells of various glasses, VASP's wavenumbers agreed within about 5 cm⁻¹ (root mean square). So small a cell describes the lowest band poorly, and overstates a localised mode's participation ratio.", "columns": ["per cent of the modes", "their mean diffusivity in mm²/s", "per cent of the conductivity at 300 K", "their mean participation ratio at Γ", "per cent of the infrared intensity at Γ, by the Born charges of every cell"], "by_wavenumber_per_cm": {"0 to 100": [1.2, 2.274, 7.3, 0.18, 0.1], "100 to 200": [7.4, 0.992, 19.6, 0.48, 0.4], "200 to 300": [11.4, 0.77, 21.8, 0.49, 1.3], "300 to 400": [13.4, 0.695, 20.7, 0.49, 2.9], "400 to 500": [12.1, 0.57, 13.4, 0.49, 6.3], "500 to 600": [8.1, 0.475, 6.2, 0.44, 5.7], "600 to 700": [8.5, 0.405, 4.6, 0.4, 6.0], "700 to 800": [8.9, 0.254, 2.4, 0.33, 14.3], "800 to 900": [8.7, 0.213, 1.5, 0.24, 24.7], "900 to 1000": [8.2, 0.241, 1.2, 0.23, 20.4], "1000 to 1100": [7.1, 0.271, 0.9, 0.22, 12.8], "1100 to 1200": [3.9, 0.236, 0.3, 0.12, 3.7], "1200 to 1300": [1.0, 0.075, 0.0, 0.04, 1.0], "1300 to 1400": [0.2, 0.033, 0.0, 0.02, 0.5]}}, "dielectric_response": {"method": "Perturbation theory in r²SCAN+rVV10 by our DFT code, on a shifted 2×2×2 mesh, with the ions' part from the harmonic modes at Γ. One soft mode can dominate that part in a cell, so these are medians over every cell.", "known_error": "These weren't themselves checked against measurements. In 356 oxide cells both constants were a median 2% above those of a method in VASP, whose static constant erred by about 25% against measured oxides. That one was 1.6 to 1.8 times too high for five of nine films with much La or Zr, and only 0.4 to 0.6 of the four highest measured constants, those of Nb₂O₅, SrTa₂O₆, LaLuO₃ and a bismuth borate.", "electronic_dielectric_constant": 3.56, "static_dielectric_constant": 7.66, "mean_born_charges_e": {"N": -2.34, "O": -1.95, "Si": 3.27}}, "run_times": ["r²SCAN+rVV10 relaxation, perturbation theory with a field and Allen–Feldman sums in our DFT code, 6 runs (99 to 101 atoms): 305 to 404 s each on 16 vCPUs (AMD EPYC)."]}